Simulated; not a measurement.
{"formula": "Ca3Mn2W2O12", "space_group": "P1", "property": "Bader charges", "method": {"name": "r²SCAN+U (U = 1.7 eV on Mn and 3 eV on W), with Bader's analysis of the density", "program": "our DFT code", "known_error": "In our tests on over 100 crystals, our DFT code's and VASP's mean charges of an element differed by 0.01 e in the median, and by about 0.3 e at most, in perchlorates, where our DFT code's match a calculation with all the electrons."}, "notes": ["Sites are numbered by element in the order of the structure's list, and are given only where an element's atoms differ by 0.05 e or more.", "A Bader charge is not an oxidation state: in a salt it's usually smaller, and in an alloy it also counts how the atoms share the space.", "Our own script averages the atoms' charges, and gives any maximum of the density on a bond between two like atoms of a non-metal or metalloid to those atoms.", "The values leave out spin–orbit coupling.", "The remaining notes are on the crystal's structure and ground state.", "In our tests on oxides, the gap in r²SCAN with a U missed measured ones by 0.5 eV on average, and was about as often too wide as too narrow.", "r²SCAN+U can choose the wrong magnetic order, or give one to a crystal that really has none."], "caution": "The crystal's structure or ground state is in some doubt; see the notes after the results.", "structure": {"cell": {"a": 5.436, "b": 5.552, "c": 7.507, "alpha": 89.34, "beta": 89.68, "gamma": 85.73}, "sites": [["Ca", "1a", 0, 0, 0], ["Ca", "1a", 0.0018, 0.0974, 0.4964], ["Ca", "1a", 0.5217, 0.4954, 0.0015], ["Mn", "1a", 0.0091, 0.5462, 0.2476], ["Mn", "1a", 0.5012, 0.0355, 0.7529], ["W", "1a", 0.0083, 0.549, 0.7375], ["W", "1a", 0.5019, 0.0348, 0.2619], ["O", "1a", 0.0946, 0.5654, 0.0016], ["O", "1a", 0.1717, 0.836, 0.7177], ["O", "1a", 0.2196, 0.8625, 0.2813], ["O", "1a", 0.2858, 0.3212, 0.2893], ["O", "1a", 0.2848, 0.3298, 0.7121], ["O", "1a", 0.4244, 0.0702, 0.9995], ["O", "1a", 0.5845, 0.0178, 0.5021], ["O", "1a", 0.7163, 0.7608, 0.8071], ["O", "1a", 0.7171, 0.76, 0.1983], ["O", "1a", 0.7722, 0.2332, 0.211], ["O", "1a", 0.8126, 0.2851, 0.798], ["O", "1a", 0.9314, 0.5361, 0.4991]], "relaxed_in": "r²SCAN+U (U = 1.7 eV on Mn and 3 eV on W)", "starting_structure": "a calculated one from the Materials Project"}, "values": {"mean_charges_e": {"Ca": 1.61, "Mn": 1.88, "W": 3.19, "O": -1.25}, "charges_of_unlike_sites_e": {"O1": -1.3, "O2": -1.26, "O3": -1.25, "O4": -1.21, "O5": -1.19, "O6": -1.29, "O7": -1.19, "O8": -1.26, "O9": -1.24, "O10": -1.31, "O11": -1.3, "O12": -1.17}, "mean_basin_volumes_Å3": {"Ca": 11.2, "Mn": 7.8, "W": 8.6, "O": 13.2}}, "ground_state": {"method": "r²SCAN+U", "program": "our DFT code", "energy_above_hull_meV_per_atom": 81, "magnetic_order": "antiferromagnetic"}, "notes_on_the_results": {"notes": ["The remaining notes are on the crystal's structure and ground state.", "In rougher runs, whose k-points may differ, another magnetic order lies only 1.9 meV per Mn above the one that is given, and has a gap in r²SCAN+U that is about 0.6 eV narrower."]}, "run_times": {"this_property": ["Our DFT code, r²SCAN+U single point with Bader charges (38 atoms, 96 k-points, spin-polarised): 4.0 min on 16 vCPUs (AMD EPYC)."]}}